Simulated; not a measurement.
{"film": "amorphous SiOₓ with x = 1.5", "guest": "Mn", "charge": "+1", "method": "Plane-wave PAW DFT in our DFT code, at Γ, in fixed periodic cells with one added atom of the guest. Many starts were proposed by a learned potential, and r²SCAN found every structure here, with a cutoff of 330 eV, coarse grids and a held total spin. Energies are single points at those structures, with a free spin and the program's search for lower electronic states, in r²SCAN, r²SCAN+rVV10 and PBEsol at 570 eV, and in HSE06 and DD-PBE0 at 510 eV. (The cutoffs are smooth, and the program's warnings quote their upper ends, 10% higher.) Another method may prefer another site, spin or path than r²SCAN's. DD-PBE0 is PBE0 with 1/ε∞ of exact exchange, here 0.39. A full shell with a wide gap was tested for a magnetic state only in r²SCAN. There is no spin–orbit coupling, and no thermal or zero-point term. A cell's highest filled and lowest empty Kohn–Sham levels are given where they lie at the guest, shifted for its images, which can put them outside the gap.", "cells": "The film is modelled by 5 periodic cells, with no surface, which were chosen from 12 for a low energy and a wide gap. Each was built from chosen groups, with no dangling bond, by Wooten, Winer and Weaire's bond switching on our own rough springs, at a chosen 2.2 g/cm³, so its chemistry is assumed, and a deposited film has more defects. The learned potential PET-MAD-S 1.6 then relaxed each, with or without a brief anneal, and kept whichever of 60 or more local disturbances lowered it, and r²SCAN+rVV10 relaxed it to zero stress. This record uses 2 of them.", "check_against_measurements": "This film and charge haven't been checked. In the method's main check, which it missed, singly charged ions' barriers in SiO₂ and As₂Se₃ were about a quarter too low. Six looser comparisons were from 56% too low to 31% too high, and four disputed or doubtful measurements were missed by factors of 2 to 9.", "known_errors": "Cells' barriers scatter by a median 21% of their mean. A missed chain leaves a barrier too high, and a missed site too low. Searched twice as hard from another seed, 11 barriers under 2.8 eV moved by a mean of 7% (37% at worst). Higher ones are usually too high: 11 moved by a mean of 12% (39% at worst), mostly downwards. The RPA, at r²SCAN's structures, differed from 113 full shells' barriers by a mean of 4%, and VASP's r²SCAN from 14 barriers by 1%. In cells four times as large, 9 barriers at charge +1 moved by a mean of 1.4%, and 3 other saddles weren't found again. Real films have rarer and deeper traps, and other defects, than a few small cells do.", "film_alone": {"atoms_in_a_cell": {"Si": 44, "O": 66}, "density_g_per_cm3": 2.22, "r²SCAN_permittivity_at_Γ_as_a_median_of_three_cells": {"static": 4.45, "optical": 2.58}, "gap_at_Γ_eV": {"r²SCAN": 3.25, "r²SCAN+rVV10": 3.2, "PBEsol": 2.83, "HSE06": 4.02, "DD-PBE0": 5.84}}, "definitions": "A cell's barrier is the highest top on the lowest chain of hops found that takes the guest from its lowest site to a site at least 10 Å away, and counts from the lowest site. The search, in r²SCAN, pulled the guest from the low sites in many directions, ran elastic bands between some of them, converged the saddles that mattered, and relaxed to both sides of each. The other methods were run only at the first site and r²SCAN's one or two highest tops, so they can miss their own highest. It's that atom's own barrier, with no field and no other defect. The charge is the whole cell's, and the barrier has no correction for its images. The film's strain energy is that of its atoms as they stand, with the guest taken away, over the untouched film. Its lasting change compares the last site with the first, each emptied and relaxed. Two of the film's atoms count as bonded up to 0.33 Å over their covalent radii's sum, unless both are Si, Ge, B or P and they share two or more N, O or C neighbours. A bond is listed as broken or made only if their distance also changes by over 0.5 Å, and a metal's contacts with metals, Si or Ge aren't listed.", "this_charge's_mean_energy_over_the_stablest_at_mid-gap_eV": {"r²SCAN": 0.26, "HSE06": 0.24}, "mean_barrier_eV": {"r²SCAN": 1.03, "r²SCAN+rVV10": 1.03, "PBEsol": 0.99, "HSE06": 1.03, "DD-PBE0": 1.11}, "methods_spread_percent_of_r²SCAN's": 12, "methods_agree_on_the_cells'_order": true, "rates": {"about": "log₁₀ of the rate a second of such a move, from each method's mean barrier, with an assumed prefactor of 10¹³ a second, no field, and the film and the charge unchanged. An error of 0.2 eV is 1.5 powers of ten at 400 °C.", "100 °C": {"r²SCAN": -0.9, "r²SCAN+rVV10": -0.9, "PBEsol": -0.4, "HSE06": -0.9, "DD-PBE0": -2.0, "r²SCAN's_slowest_and_fastest_cells": [-2.5, 0.7]}, "400 °C": {"r²SCAN": 5.3, "r²SCAN+rVV10": 5.3, "PBEsol": 5.6, "HSE06": 5.3, "DD-PBE0": 4.7, "r²SCAN's_slowest_and_fastest_cells": [4.4, 6.2]}}, "by_cell": {"cell 1": {"search": "144 pulls and 10 bands met 62 sites and 17 converged saddles, in 5,783 force calls, of which the last 4,204 gained little or nothing.", "barrier_eV": {"r²SCAN": 1.15, "r²SCAN+rVV10": 1.17, "PBEsol": 1.08, "HSE06": 1.12, "DD-PBE0": 1.2}, "r²SCAN": {"lowest_site": {"film's_bonds_changed": "none", "neighbours_Å": "O 2.05, O 2.17, O 2.36, O 2.46, O 2.47", "cell's_moment_μB": 4.0, "guest's_Hirshfeld_moment_μB": 4.11, "highest_filled_level": {"over_the_film's_valence_edge_eV": 0.95, "share_on_the_guest": 0.44}, "film's_strain_energy_eV": 0.9, "atoms_within_3.6_Å_of_the_guest_xyz": "O -0.63 1.57 1.16; O 1.52 -1.44 -0.55; O -1.85 -0.79 -1.23; O 1.53 1.59 -1.09; O -0.98 -1.61 1.59; Si 0.40 1.09 2.48; Si 1.22 -1.33 -2.22; Si 0.28 -1.20 2.63; Si -1.14 -1.49 -2.58; Si 2.61 -1.71 0.74; O 1.63 -1.93 2.04; Si -1.54 2.86 0.58; Si 2.13 0.84 -2.46; O -0.92 3.25 -0.90"}, "highest_top": {"distance_from_the_lowest_site_Å": 5.3, "film's_bonds_changed_since_then": "none", "neighbours_Å": "O 2.02, O 2.26, Si 2.47, Si 2.51", "cell's_moment_μB": 4.0, "guest's_Hirshfeld_moment_μB": 4.01, "highest_filled_level": {"over_the_film's_valence_edge_eV": 0.71, "share_on_the_guest": 0.54}, "lowest_empty_level": {"over_the_film's_valence_edge_eV": 1.79, "share_on_the_guest": 0.33}, "film's_strain_energy_eV": 0.75, "atoms_within_3.6_Å_of_the_guest_xyz": "O -1.31 -1.34 0.75; O 1.90 -0.66 1.03; Si 1.18 1.36 -1.68; Si 2.35 0.80 0.33; O 0.11 2.52 -1.17; O 0.69 -1.84 -2.01; O 1.83 1.96 1.35; O -2.60 -0.64 -1.38; Si -0.78 -1.87 2.28; Si -2.46 -1.92 -0.37; Si 0.80 -0.52 -3.02; Si 1.45 -1.19 2.56"}, "hops": [{"top_eV": 0.31, "top_is": "the highest point of a pull or a band, as no saddle converged", "neighbours_at_the_top_Å": "O 2.09, O 2.10, O 2.20, Si 2.83", "next_site_eV": 0.17, "neighbours_there_Å": "O 2.07, O 2.16, O 2.23, O 2.49, Si 2.86", "guest_moves_Å": 1.3, "film's_largest_move_Å": 0.2}, {"top_eV": 0.66, "neighbours_at_the_top_Å": "O 2.21, O 2.27, O 2.29, O 2.42", "next_site_eV": 0.21, "neighbours_there_Å": "O 2.14, O 2.18, O 2.25, O 2.45", "guest_moves_Å": 2.5, "film's_largest_move_Å": 0.3, "lesser_sites_passed": 1}, {"top_eV": 0.76, "neighbours_at_the_top_Å": "O 1.96, O 1.97, O 2.42, Si 2.85", "next_site_eV": 0.42, "neighbours_there_Å": "O 2.08, O 2.08, O 2.13, Si 2.38", "guest_moves_Å": 2.4, "film's_largest_move_Å": 0.4}, {"top_eV": 1.15, "neighbours_at_the_top_Å": "O 2.02, O 2.26, Si 2.47, Si 2.51", "next_site_eV": 0.15, "neighbours_there_Å": "O 2.01, O 2.13, O 2.30", "guest_moves_Å": 2.3, "film's_largest_move_Å": 0.3}, {"top_eV": 0.88, "neighbours_at_the_top_Å": "O 2.05, O 2.28, O 2.46, O 2.58", "next_site_eV": 0.72, "neighbours_there_Å": "O 2.13, O 2.13, O 2.18", "guest_moves_Å": 4.8, "film's_largest_move_Å": 0.4, "lesser_sites_passed": 3}], "film's_bonds_changed_at_the_end": "none", "lasting_change_in_the_film_eV": 0.0}}, "cell 2": {"search": "151 pulls and 8 bands met 61 sites and 19 converged saddles, in 6,074 force calls, of which the last 3,944 gained little or nothing.", "barrier_eV": {"r²SCAN": 0.91, "r²SCAN+rVV10": 0.89, "PBEsol": 0.9, "HSE06": 0.94, "DD-PBE0": 1.03}, "r²SCAN": {"lowest_site": {"film's_bonds_changed": "none", "neighbours_Å": "O 2.10, O 2.13, O 2.19, O 2.43, Si 2.67", "cell's_moment_μB": 4.0, "guest's_Hirshfeld_moment_μB": 4.1, "highest_filled_level": {"over_the_film's_valence_edge_eV": 0.19, "share_on_the_guest": 0.42}, "film's_strain_energy_eV": 0.98, "atoms_within_3.6_Å_of_the_guest_xyz": "O 2.05 -0.28 -0.37; O -1.08 0.11 -1.83; O -0.72 0.93 1.84; O -1.09 2.16 -0.29; Si 0.05 -2.51 0.90; Si 2.11 -1.30 0.99; Si -1.82 1.60 -1.64; Si -0.91 2.49 1.30; Si -1.45 -1.57 -2.16; O 2.31 -0.40 2.33; Si -1.24 -0.03 3.12; Si 0.07 -3.14 -1.35; Si -1.98 -1.96 2.05; Si 3.27 0.14 -1.48; O 0.49 3.23 1.50"}, "highest_top": {"distance_from_the_lowest_site_Å": 8.2, "film's_bonds_changed_since_then": "none", "neighbours_Å": "O 2.07, O 2.10, O 2.16, O 2.21", "cell's_moment_μB": 4.0, "guest's_Hirshfeld_moment_μB": 3.95, "highest_filled_level": {"over_the_film's_valence_edge_eV": 1.39, "share_on_the_guest": 0.63}, "film's_strain_energy_eV": 0.84, "atoms_within_3.6_Å_of_the_guest_xyz": "O 1.91 -0.79 -0.13; O -1.71 0.05 1.22; O -1.05 1.84 -0.43; O 0.48 -0.36 -2.13; Si -1.90 1.69 0.98; Si 2.07 -0.46 -1.75; O -1.68 -2.38 0.16; Si -2.42 -1.47 1.27; Si -0.81 -1.20 -2.79; Si -0.25 2.93 -1.48; Si 2.73 -1.58 1.08; O 2.65 1.01 -1.90; O -1.11 2.50 2.12; O 1.60 -2.56 1.71; Si -1.41 -2.90 -1.38"}, "hops": [{"top_eV": 0.67, "neighbours_at_the_top_Å": "O 1.97, O 2.04, O 2.52", "next_site_eV": 0.35, "neighbours_there_Å": "O 2.02, O 2.14, O 2.30, O 2.42", "guest_moves_Å": 2.9, "film's_largest_move_Å": 0.4, "lesser_sites_passed": 1}, {"top_eV": 0.88, "neighbours_at_the_top_Å": "O 1.96, O 2.00, O 2.17, Si 2.89", "next_site_eV": 0.06, "neighbours_there_Å": "O 2.10, O 2.14, O 2.17, O 2.30, Si 2.89", "guest_moves_Å": 2.9, "film's_largest_move_Å": 0.6}, {"top_eV": 0.91, "neighbours_at_the_top_Å": "O 2.07, O 2.10, O 2.16, O 2.21", "next_site_eV": 0.63, "neighbours_there_Å": "O 2.06, O 2.08, O 2.20, O 2.29", "guest_moves_Å": 5.1, "film's_largest_move_Å": 0.4, "lesser_sites_passed": 4}, {"top_eV": 0.73, "neighbours_at_the_top_Å": "O 2.04, O 2.06", "next_site_eV": 0.33, "neighbours_there_Å": "O 2.14, O 2.19, O 2.20, Si 2.54", "guest_moves_Å": 2.0, "film's_largest_move_Å": 0.7}], "film's_bonds_changed_at_the_end": "none", "lasting_change_in_the_film_eV": 0.0}}}, "run_times": ["further relaxations at one charge, in r²SCAN at the searches' cutoff, in our DFT code, 2 runs (111 atoms): 185 to 213 s each on one H100.", "a stretch of the search for hops, in r²SCAN at the searches' cutoff, in our DFT code, 2 runs (111 atoms): 1,268 to 1,435 s each on one H100.", "bands that could complete a lower chain, in r²SCAN at the searches' cutoff, in our DFT code (111 atoms): 104 s on one H100.", "relaxations of the film with the guest taken out, in r²SCAN at the searches' cutoff, in our DFT code, 3 runs (110 atoms): 178 to 304 s each on 4 vCPUs (AMD EPYC 9755, AMD EPYC 9845).", "single points in r²SCAN, with the search for lower states, in our DFT code, 7 runs (110 to 111 atoms): 57 to 689 s each on 8 vCPUs (AMD EPYC 9755).", "single points in r²SCAN, then r²SCAN+rVV10, then PBEsol, with the search for lower states, in our DFT code, 5 runs (111 atoms): 236 to 340 s each on 8 vCPUs (AMD EPYC 9755).", "single points in HSE06, then DD-PBE0, with the search for lower states, in our DFT code, 5 runs (111 atoms): 36 to 67 s each on one H100."]}